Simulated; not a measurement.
{"fragment": "N(CH3)2", "formula": "C2H6N", "covered_by": "O*, 20 in the cell, or 13.7 a nm²", "face": "θ-CuAl₂(001)", "about": "Part of a network of reactions for the thermal atomic layer deposition of CuAl2 on itself. The slab was cut from the crystal at rev-vdW-DF2's lattice (a = 6.044, c = 4.870 Å), and is 7.1 Å thick, with its lowest 55% of atoms held and Al outermost. In rev-vdW-DF2 it had the lowest surface energy of 29 endings of 9 low-index faces that aren't polar, each in its smallest cell, at chemical potentials midway between those of the film's equilibria with its two neighbouring solids. In rev-vdW-DF2's tests of this slab with Cl, CO and an adatom, a finer k-mesh than the energies' moved an energy of adsorption by up to 0.07 eV (5.8%), a wider cell (where the site was the same) by 0.02 eV (1.8%), and more held layers by 0.10 eV (8.0%), where the percentages are of those energies' mean size. The film is taken to be this form of the crystal, though it may grow in another, or be amorphous.", "method": "Plane-wave PAW DFT in our DFT code. rev-vdW-DF2 made the structures and vibrations, from starts that learned potentials proposed, and r²SCAN+rVV10, optB88-vdW and RPBE are single points on those structures. optB88-vdW is close kin to rev-vdW-DF2, so their agreement shows little. RPBE has no dispersion, so it binds large fragments too weakly, to the slab and to each other. A star marks what is adsorbed. Energies are electronic, with no zero-point energy unless they say so. PET-MAD ran with D3 dispersion. The slab is Al64Cu24, with its lowest 48 atoms held, in a cell of 1.46 nm² by 25 Å, with a dipole correction. Its k-mesh is 3×3 for structures and 3×3 for energies, which are extrapolated from a Gaussian smearing of 0.2 eV. Each energy had a search for lower electronic states. rev-vdW-DF2's also tested for a magnet, and the other methods have spin only where it found one. In a bond or a structure the slab's atoms are marked (s) and the layer's (l), and z is from the slab's highest atom under the layer alone. Atoms count as bonded within 1.22 times the sum of their covalent radii plus 0.1 Å, and hollows of different stacking aren't told apart. Wavenumbers are with the slab held still, so by the reduced mass the stretch of a bond to one of its atoms is too low, by up to about half where that atom is much the lighter. The layer is held still too, so the stretch of a heavy atom's bond to one of its light atoms can be several times too low. The layer's copies are spectators, and whatever the equation names is added to them. Every structure has that same count, which stay whole on the slab but are arranged anew, and its energy is taken against the layer alone, as its own search arranged it, which needn't be the lowest way. What is added can squeeze the spectators into the rest of a small cell, which can cost more than on a wide face at this coverage. Only a metal atom that is added, bare or in a complex, may bond to spectators, and not if one of its ligands is their like. Any other bond to one counts as another species, and so as another step. Whether such a layer would form, or last at a process's temperature, isn't tested here.", "the_layer_alone_in_rev-vdW-DF2": {"copies_by_their_bonds": {"O to 3 Al": 12, "O to 2 Al and 1 Cu": 6, "O to 2 Al": 2}, "copies_under_a_slab_atom": 3, "it_rebuilds_the_face": "It moves atoms of the slab by up to about 1.8 Å."}, "known_errors": ["Against 9 binding energies of H, O and small molecules on Ru, Rh and Ir, derived from measurements, the mean absolute error was 0.33 eV (29% of the mean size) in rev-vdW-DF2, 0.49 (43%) in r²SCAN+rVV10, 0.33 (29%) in optB88-vdW and 0.29 (25%) in RPBE. In rev-vdW-DF2, all of them were too strong. RPBE's error is mostly that of NH₃ and two alkanes, which it binds too weakly or not at all. In rev-vdW-DF2, 7 differences between them of over 0.2 eV (0.61 on average) were 25% off, and 100% had the right sign. So rev-vdW-DF2 missed our pass mark (0.2 eV and 25%, with differences under 50% off and 85% right in sign). Trends between faces are barely tested. No measured case had a halogen, a precursor or a large ligand, or was on Mo or a compound.", "That check is of clean faces. Among spectators only two values were checked, water's binding among O on Ru and CO's barrier to burning among O on Rh (with 0.44 of a layer, against the measured 0.5), and the mean absolute error was 0.18 eV (20% of the mean size) in rev-vdW-DF2, 0.33 (37%) in r²SCAN+rVV10, 0.18 (21%) in optB88-vdW and 0.27 (30%) in RPBE. These are too few for a pass.", "A lower arrangement may exist. A fragment that is no step's reactant has seldom had such a start.", "Of 161 random states and tops on covered faces, a search twice as long from another seed found one lower by over 0.1 eV for 29 (18%), by 1.12 eV at most, and only a higher one for 25. It found one for 1 of the 2 that had none.", "In 14 random cases with no spin in the narrower cells, VASP's r²SCAN+rVV10 gave the saddles' heights over their two ends within 0.008 eV of this program's on average (1.0% of their mean size), and 0.04 eV at worst."], "search": "The learned potential PET-MAD relaxed 64 starts, and then 32 changes to the lowest. Some were set aside, as two spectators came within bonding distance (11 starts); one of the slab's atoms left its site (2 starts); it broke up (1 start). Another learned potential relaxed the lowest again. DFT relaxed 3 of the proposed structures.", "reaction": "2 CH4(g) + NH3(g) → N(CH3)2* + 2.5 H2(g)", "its_energy_eV": {"covered": {"r²SCAN+rVV10": -0.04, "optB88-vdW": -0.5, "RPBE": 0.92, "signs": "differ, but only by RPBE's"}, "clean": {"rev-vdW-DF2": 0.85, "r²SCAN+rVV10": 0.89, "optB88-vdW": 0.76, "RPBE": 1.88}}, "rise_from_the_clean_face_eV": {"r²SCAN+rVV10": -0.93, "optB88-vdW": -1.26, "RPBE": -0.97, "signs": "agree"}, "in_rev-vdW-DF2": {"bonded": "N to 2 Al", "bonded_on_the_clean_face": "N to 2 Al", "bonds_to_the_slab_Å": {"N5–Al(s)": [1.98, 1.99]}, "own_bonds_Å": {"C1–H2": 1.1, "C1–H3": 1.1, "C1–H4": 1.1, "C1–N5": 1.49, "N5–C6": 1.49, "C6–H7": 1.1, "C6–H8": 1.1, "C6–H9": 1.1}, "bader_charge_e": -0.8, "bader_charges_e": {"C1": 0.31, "H2": 0.01, "H3": -0.0, "H4": 0.01, "N5": -1.46, "C6": 0.29, "H7": 0.0, "H8": 0.0, "H9": 0.03}, "work_function_eV": {"the_layer_alone": 4.42, "with_it": 4.0}, "wavenumbers_cm-1": "130 141 163 207 262 274 300 459 497 905 1023 1087 1091 1152 1213 1400 1427 1433 1449 1454 1467 2911 2914 2962 2968 3038 3043", "to_the_nearest_spectators_Å": ["H9–O(l) 2.30", "N5–O(l) 2.64", "N5–O(l) 2.89"], "structure_Å": "C1 0.00 0.00 2.04; H2 0.89 0.29 1.47; H3 -0.33 0.87 2.63; H4 0.30 -0.79 2.75; N5 -1.10 -0.47 1.16; C6 -2.26 -0.78 2.03; H7 -2.61 0.13 2.54; H8 -1.98 -1.52 2.79; H9 -3.10 -1.19 1.45; Al(s) -1.45 0.74 -0.39; Al(s) -0.65 -1.88 -0.16; O(l) -4.64 -2.21 0.09; O(l) -1.41 -0.85 -1.44; O(l) 0.28 1.02 -0.90"}, "notes_on_the_results": {"doubts": ["N(CH3)2*, with the layer, moves an atom of the slab by about 1.86 Å, so it doesn't simply lie on the face as that was cut."]}, "run_times": ["a search for a fragment's layers with the learned potential PET-MAD (120 atoms): 2,505 s on 16 vCPUs (AMD EPYC).", "anneals by molecular dynamics, and relaxations with a learned potential, and not DFT (108 atoms): 103 s on one shared H100.", "relaxations with a learned potential, and not DFT, 2 runs (108 to 117 atoms): 1 s each on one shared H100.", "rev-vdW-DF2 relaxation of a slab in our DFT code, 8 runs (108 to 117 atoms): 88 to 454 s each on 16 vCPUs (AMD EPYC, Intel Xeon).", "rev-vdW-DF2 single point on a slab in our DFT code, with a search for lower electronic states, 6 runs (108 to 117 atoms): 48 to 526 s each on 16 vCPUs (AMD EPYC, Intel Xeon).", "a search for a fragment's poses with the learned potential PET-MAD (97 atoms): 433 s on 16 vCPUs (AMD EPYC).", "a search for a fragment's poses among spectators with the learned potential PET-MAD (117 atoms): 643 s on 16 vCPUs (AMD EPYC).", "r²SCAN+rVV10 single point on a slab in our DFT code, with a search for lower electronic states, 3 runs (108 to 117 atoms): 229 to 246 s each on 16 vCPUs (Intel Xeon).", "optB88-vdW single point on a slab in our DFT code, with a search for lower electronic states, 3 runs (108 to 117 atoms): 57 to 145 s each on 16 vCPUs (AMD EPYC, Intel Xeon).", "RPBE single point on a slab in our DFT code, with a search for lower electronic states, 3 runs (108 to 117 atoms): 76 to 190 s each on 16 vCPUs (Intel Xeon).", "rev-vdW-DF2 force constants of an adsorbate by finite differences in our DFT code, 2 runs (117 atoms): 1,243 to 1,817 s each on 16 vCPUs (Intel Xeon)."]}